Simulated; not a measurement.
{"property": "XPS core-level shifts at a defect", "host": "4H-SiC", "formula": "SiC", "space_group": "P6_3mc", "defect": "C on a site of Si next to F on a site of C", "symbol": "C_Si–F_C(-1)", "charge": -1, "series": ["Core-level shifts of F in 4H-SiC", "Core-level shifts of the host's atoms around a guest on a site of C next to C on a site of Si in 4H-SiC"], "method": "Every value is calculated by DFT, and not measured, in the plane-wave PAW program VASP 6.6.1. The cell has 160 sites, on a lattice from r²SCAN in our DFT code, with one mean-value k-point, a cutoff of 410 eV and the PAW files C, F and Si_GW. The start is the lowest state of this charge in an earlier search of many sites, shapes and spins, in r²SCAN and HSE06. Its relaxation is in the meta-GGA r²SCAN, as a closed shell. That state's bonds, charges and core levels are used to choose at most three atoms, within 5.5 Å of the defect. On that structure, r²SCAN, the screened hybrid HSE06 and the GGA PBEsol give each one's binding energy as the difference of two total energies (ΔSCF), without and with a whole core hole. Its electron leaves the cell, the valence electrons relax, and the atoms and the other core electrons are held. The hole has no spin, and there is no spin–orbit coupling. Such an energy holds a constant of the PAW file, so only its shift is given, from a reference in the same supercell. Our own code aligns each cell with the perfect one by its far atoms' core levels, and takes out the potential of a charged defect's images, as Kumagai and Oba's point charges (Phys. Rev. B 89, 195205) in the crystal's calculated static permittivity. Bader charges are from critic2, with the smooth valence density summed in the whole density's basins, so they can differ from all-electron ones. The warm-ups start from neutral atoms' density, which in a charged cell draws a harmless warning from VASP's mixer (BRMIX).", "definitions": "A positive shift is to a higher binding energy. It's that between two peaks of one sample, with one Fermi level, in the limit of few defects. A defect that moves the Fermi level also moves all the peaks together, which isn't counted. A charged defect's own potential is counted, with no screening by free carriers or by a nearby defect of the other sign. The initial-state part is from the Kohn–Sham core level in the ground state, and the screening part is the rest, which is negative where the electrons screen the hole better than at the reference. The final state is the one that an SCF with a closed shell reached, and there are no satellites, widths or intensities. Few atoms lie beside a dilute defect, so a shift doesn't show that its peak could be seen. A small v is a vacancy.", "lab_check": "This method missed its lab check, whose mark was a mean miss of 25%. On 36 shifts of a host's atom with one or two known bonds changed, r²SCAN's mean miss was 0.63 eV, or 56% of the measured shifts' mean size (59% in HSE06 and 52% in PBEsol). Of the 34 that were measured at 0.3 eV or more, it gave 33 the right sign and 1 almost no shift, but it gave the smaller shift of Si–H in silicon the wrong sign. All are lines of O, C, Si, Ge or As, so no metal's line was checked, and none was measured at a lone defect in a bulk crystal. They are of the same bond at a surface, at an interface or in a film, where its strain, screening and charge differ. Our shift was too large in 13 of the 14 where our defect was charged (mostly O–H), and too small in 15 of the 22 where it was neutral. On 6 shifts between two forms of a guest, mostly in heavily doped or implanted samples, r²SCAN's mean miss was 2.55 eV (89%), with every sign right. Most of that miss is from two shifts in SiO₂ between forms of opposite charge, which it made about 2.5 times too large.", "known_error": "In our tests in r²SCAN, a cell about twice as large moved 35 shifts at 16 charged defects by a mean 0.02 eV (1.5% of their mean size) and at most 0.08, and 12 shifts at 6 neutral ones by a mean 0.04 eV (6%) and at most 0.15, at a deep defect in silicon. A cutoff of 600 eV with harder PAW files for the light elements moved 20 shifts by a mean 0.01 eV (0.7%). Like atoms' core levels in the perfect cells differ by up to 0.04 eV, and mostly by under 0.01, so a shift of under 0.1 eV means little. Searching 61 defects again, with three times the random moves, found a lower state at 7 of their 183 stable charges (4%).", "notes": ["In our tests on a few gas molecules, the frozen core of this PAW file for Si made Si 2p shifts about 10% larger than all-electron ΔSCF's in PySCF with bonds to F or Cl, and about 20% with bonds to O."], "lines": [{"line": "F 1s", "atom": "F1", "which": "the defect's own F", "neighbours_in_r²SCAN": "1 Si at 1.62 Å", "Bader_charge_in_r²SCAN_e": -0.92, "against": "the line of F_C(+1) in the same crystal", "shift_eV": {"r²SCAN": -2.18, "HSE06": -2.19, "PBEsol": -2.05}, "agreement_between_methods": "The three methods agree on the sign. They span 0.14 eV, or 7% of their mean size.", "parts_in_r²SCAN_eV": {"initial_state": -2.28, "screening": 0.1}, "alignment_and_images_included_in_r²SCAN_eV": -0.73, "reference_sites_in_r²SCAN": [{"neighbours": "2 Si at 1.79 to 1.80 Å", "Bader_charge_e": -0.99}]}, {"line": "C 1s", "atom": "C2", "which": "part of the defect itself, on no site of C's own or sharing one", "neighbours_in_r²SCAN": "3 C at 1.61 to 1.62 Å", "Bader_charge_in_r²SCAN_e": -0.28, "against": "the mean line of C's sites in the perfect crystal", "shift_eV": {"r²SCAN": 0.77, "HSE06": 0.71, "PBEsol": 0.82}, "agreement_between_methods": "The three methods agree on the sign. They span 0.11 eV, or 14% of their mean size.", "parts_in_r²SCAN_eV": {"initial_state": 1.38, "screening": -0.61}, "alignment_and_images_included_in_r²SCAN_eV": -0.4, "reference_sites_in_r²SCAN": [{"share": 0.5, "neighbours": "4 Si at 1.88 to 1.90 Å", "Bader_charge_e": -2.73, "shift_from_the_mean_eV": -0.03}, {"share": 0.5, "neighbours": "4 Si at 1.89 Å", "Bader_charge_e": -2.73, "shift_from_the_mean_eV": 0.03}]}, {"line": "Si 2p", "atom": "Si6", "which": "the Si whose bonds the defect changes most, or one of several such, which is on or near a site of its own, 1.6 Å from the nearest part of the defect", "neighbours_in_r²SCAN": "1 F at 1.62 Å and 3 C at 1.83 to 1.86 Å", "Bader_charge_in_r²SCAN_e": 2.85, "against": "the line of Si on the same kind of site in the perfect crystal", "shift_eV": {"r²SCAN": 0.4, "HSE06": 0.41, "PBEsol": 0.32}, "shift_from_the_mean_line_of_all_its_sites_eV": {"r²SCAN": 0.38, "HSE06": 0.39, "PBEsol": 0.3}, "agreement_between_methods": "The three methods agree on the sign. They span 0.09 eV, or 24% of their mean size.", "parts_in_r²SCAN_eV": {"initial_state": 0.22, "screening": 0.18}, "alignment_and_images_included_in_r²SCAN_eV": -0.39, "reference_sites_in_r²SCAN": [{"is_this_atom's": true, "share": 0.5, "neighbours": "4 C at 1.88 to 1.89 Å", "Bader_charge_e": 2.74, "shift_from_the_mean_eV": -0.02}, {"share": 0.5, "neighbours": "4 C at 1.89 to 1.90 Å", "Bader_charge_e": 2.73, "shift_from_the_mean_eV": 0.02}]}], "structure_in_r²SCAN": {"shape": "One F lies 0.74 Å from a 4-fold site of C, with 1 Si at 1.62 Å. One C lies 0.79 Å from a 4-fold site of Si, with 3 C at 1.61 to 1.62 Å. Those two atoms are 2.56 Å apart. The site of C that holds F is of kind 1 of 2, which has 4 Si at 1.88 to 1.90 Å in the perfect crystal. The site of Si that holds C is of kind 2 of 2, which has 4 C at 1.89 to 1.90 Å in the perfect crystal.", "largest_force_eV_per_Å": 0.03, "triplet_above_the_closed_shell_at_this_structure_and_k_point_eV": 1.26, "nearest_and_most_shifted_atoms": {"columns": "atom, x, y and z (Å from the defect's middle), Bader charge (e), and initial-state shift (eV; C 1s, F 1s and Si 2p) from its own site in the perfect crystal, or for one of the defect's own atoms from its reference", "rows": ["F1 0.309 -0.165 1.232 -0.92 -2.28", "C2 -0.309 0.165 -1.232 -0.28 +1.38", "C3 -0.324 1.766 -1.094 -2.06 +0.14", "C4 -1.704 -0.620 -1.091 -2.06 +0.14", "C5 1.090 -0.643 -1.114 -2.03 +0.15", "Si6 1.476 -0.861 2.114 +2.85 +0.22", "Si7 -0.515 1.858 2.158 +2.08 -0.27", "Si8 -1.890 -0.502 2.158 +2.06 -0.31", "Si9 -1.791 -0.682 -2.960 +2.73 -0.56", "Si10 -0.314 1.874 -2.961 +2.73 -0.56", "Si11 1.170 -0.688 -2.971 +2.73 -0.62", "C12 2.858 0.144 1.460 -2.75 -0.37", "C13 1.284 -2.555 1.456 -2.75 -0.35", "C14 1.231 -0.726 3.952 -2.75 +0.04", "Si15 2.708 0.155 -0.451 +2.68 -0.29", "Si16 1.209 -2.445 -0.454 +2.68 -0.27", "C17 -0.315 -1.628 -3.628 -2.76 -0.55", "C18 1.243 1.068 -3.628 -2.76 -0.54", "C19 -1.868 1.067 -3.629 -2.76 -0.54", "C20 2.750 -1.603 -3.592 -2.73 -0.48"]}, "references": {"F_C(+1)": "One F lies 0.86 Å from a 4-fold site of C, with 2 Si at 1.79 to 1.80 Å. The site of C that holds F is of kind 2 of 2, which has 4 Si at 1.89 Å in the perfect crystal."}, "primitive_cell_Å": ["3.0779 0.0000 0.0000", "-1.5390 2.6655 0.0000", "0.0000 0.0000 10.0772"], "supercell_matrix": [[0, 4, 0], [2, -1, -1], [-5, -2, 0]], "nearest_image_Å": 12.3}, "run_times": ["r²SCAN relaxation in VASP, with core levels and a triplet's single point, 2 runs (160 atoms): 634 to 687 s each on 16 vCPUs (AMD EPYC).", "r²SCAN relaxation of the perfect cell in VASP, with core levels and Bader charges (160 atoms): 369 s on 16 vCPUs (AMD EPYC).", "r²SCAN single point in VASP, and its Bader charges in critic2, 3 runs (160 atoms): 179 to 230 s each on 16 vCPUs (AMD EPYC).", "r²SCAN single points without a core hole and with each, in VASP, from a semilocal warm-up, 4 runs (160 atoms): 379 to 1,101 s each on 16 vCPUs (AMD EPYC, Intel Xeon).", "HSE06 single point without a core hole, in VASP, from a semilocal warm-up, 3 runs (160 atoms): 336 to 720 s each on 16 vCPUs (AMD EPYC, Intel Xeon).", "HSE06 single point with a core hole, in VASP, from a semilocal warm-up, 8 runs (160 atoms): 397 to 755 s each on 16 vCPUs (AMD EPYC).", "PBEsol single points without a core hole and with each, in VASP, from a semilocal warm-up, 4 runs (160 atoms): 191 to 598 s each on 16 vCPUs (AMD EPYC).", "PBEsol single point without a core hole, in VASP, from a semilocal warm-up (160 atoms): 72 s on 16 vCPUs (AMD EPYC)."]}